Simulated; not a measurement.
{"material": "amorphous SiO₂/largely crystalline HfO₂ with an oxide layer of 50% Lu and 50% Yb", "family": "dipole layers between amorphous silica and largely crystalline hafnia", "design": {"dopant": "Lu", "codopant": "Yb", "share": 50}, "added_cations_1e14_per_cm2": {"Lu": 3.63, "Yb": 3.63}, "method": "Learned potentials made this structure. NEP89 quenched the two films, and PET-MAD relaxed them, and then, with every mass set to 25 u, melted the middle of the stack at 5000 K, held it at 3200 K for 4.5 ps, cooled it to 1400 K in 9 ps and then to 100 K, and relaxed it. r²SCAN in VASP at 420 eV (PAW, Γ point, dipole correction) then relaxed it for up to 12 steps, towards 0.12 eV/Å. Atoms tagged 0 stayed where the potentials put them, and those tagged 2 moved as one body. A threshold shift is the vacuum step of a blank, which is the same stack with a layer of HfO₂, less this stack's. The learned potential is poor for open 4f shells, so it melted Lu in place of Yb, and only the DFT relaxation tells the two apart. There Yb is trivalent, with its 4f electrons held in the core, so their levels are left out of the gap. Our DFT code has no PAW file of Eu, Gd or Yb with 4f in the core, so VASP calculated these cells. The undoped ones are our DFT code's.", "check_against_measurements": "This method missed its check: for six elements, differences between mean shifts were 0.32 V off, where 0.25 was allowed and predicting no change gives 0.44. That supports a large change's direction, and not its size. The other quantities are unchecked. No measured shift was compared for Lu. No measured shift was compared for Yb.", "limits": "There is no silicon channel, gate metal or fixed charge, and the layer was put at the interface by hand. The potentials have no explicit long-range electrostatics. PET-MAD's energies favour large dipoles more than r²SCAN's do, so it probably exaggerates differences between layers. The slab's free faces can set its gap. The melt's height is fixed by an assumed volume for each oxide, which the added thickness mostly repeats.", "note": "This is one small glass. Its step scatters from glass to glass by 0.6 to 1.2 V, depending on the layer, so only the mean of many is a prediction. A state's shares are of its weight inside VASP's PAW spheres, and another division would give other shares.", "zero_of_the_shifts": "The blank only adds HfO₂ to HfO₂, which should shift nothing, yet its vacuum step lies 0.26 ± 0.05 V from that of the stack with no layer, for an unknown cause. So the zero of these shifts is unsure by about that much, and those from the blank were mostly more negative than the measured ones.", "threshold_shift_of_all_cells_V": {"mean": -0.288, "standard_error": 0.083, "cells": 128, "mean_from_the_stack_with_no_layer": -0.023}, "r2SCAN": {"vacuum_step_hafnia_less_silica_eV": -1.3, "slab_gap_eV": 4.246, "highest_filled_state_shares": {"O": 0.93, "Si": 0.0, "Hf": 0.0, "Yb": 0.04, "Lu": 0.03}, "lowest_empty_state_shares": {"O": 0.14, "Si": 0.0, "Hf": 0.86, "Yb": 0.0, "Lu": 0.0}, "threshold_shift_V": -0.095, "largest_force_left_eV_per_angstrom": 0.308, "dopants": {"Lu": {"effective_coordination_number": 4.32, "oxygen_bond_angstrom": 2.13, "share_of_its_oxygens_on_Si": 0.27, "share_of_its_oxygens_on_Hf": 0.67}, "Yb": {"effective_coordination_number": 4.95, "oxygen_bond_angstrom": 2.153, "share_of_its_oxygens_on_Si": 0.58, "share_of_its_oxygens_on_Hf": 0.53}}, "Si_O_Si_bridges": 42, "oxygens_on_one_Si": 12, "O_O_bonds": 0}, "structure_from_the_learned_potentials": {"cell_angstrom": [10.5, 10.5, 29.0], "elements": "O O Si O Si O O O O O Si Si O O O O O O O Si O O Si O O O O O Si O O O O Si O Si O Si O O Si O O O Si O O O Si O Si Si Si Si Si O O O O O O O O O Si Si Si Si O Si O Si O O O Hf O O O O O O O Hf Hf O O O O O Hf Hf O O O O O O Hf Hf O O Hf O Hf O O Hf Hf O Hf Hf O O Hf O Hf O O Hf O O O O O O Hf O Hf O O Hf O O O Hf O Hf Hf O O Hf Hf O O O O O Yb O Yb O O Lu O Lu O Lu Lu O O Yb O Yb", "tags": "11101100100001111100010011001010101110101001101101000000001100000111111121221212111222211121221111211111122112211222122221212222112211121122211211111111111111111111", "positions_angstrom": [[2.246, 3.477, 12.274], [10.13, 4.59, 9.317], [1.378, 0.762, 9.284], [2.556, 7.418, 8.663], [1.506, 2.481, 13.417], [8.672, 2.703, 13.481], [2.048, 0.667, 7.836], [3.734, 3.728, 5.902], [1.35, 9.664, 9.772], [0.396, 8.59, 7.618], [4.088, 7.032, 8.312], [5.14, 9.681, 6.783], [4.251, 5.845, 7.225], [2.338, 1.333, 14.116], [5.303, 2.238, 13.499], [1.802, 8.398, 15.412], [0.301, 7.023, 9.985], [10.105, 4.464, 11.79], [7.866, 5.01, 7.513], [4.957, 4.532, 6.586], [5.914, 10.472, 7.985], [10.392, 1.389, 9.098], [1.022, 4.642, 8.476], [4.654, 8.32, 7.522], [8.199, 0.061, 9.269], [6.628, 8.781, 10.148], [7.579, 8.41, 7.814], [7.849, 2.363, 8.252], [0.502, 7.429, 15.06], [9.134, 9.117, 5.741], [0.303, 1.944, 12.461], [1.551, 3.405, 7.564], [6.944, 4.417, 9.791], [1.189, 8.236, 8.966], [7.286, 8.266, 12.777], [9.93, 5.664, 10.546], [5.923, 6.207, 11.735], [7.139, 3.821, 8.332], [4.825, 8.535, 11.834], [9.204, 5.132, 5.37], [2.798, 3.272, 10.714], [6.347, 9.361, 5.708], [3.873, 10.435, 6.11], [2.185, 4.448, 9.712], [6.38, 9.1, 11.739], [7.524, 7.031, 5.627], [3.205, 6.473, 11.835], [2.297, 1.793, 10.189], [2.306, 0.413, 6.252], [4.381, 3.422, 11.131], [7.704, 5.474, 5.964], [7.001, 9.549, 8.808], [0.225, 5.644, 5.758], [2.143, 3.384, 6.022], [7.676, 8.526, 6.188], [5.615, 3.677, 7.803], [6.231, 4.824, 5.558], [2.024, 1.841, 5.519], [4.777, 6.755, 9.691], [8.725, 2.275, 10.83], [0.423, 7.21, 5.302], [0.58, 5.734, 7.351], [1.295, 9.807, 5.586], [1.266, 4.502, 5.193], [0.193, 8.676, 6.026], [4.586, 7.022, 11.294], [7.035, 5.212, 11.165], [8.788, 1.544, 9.363], [8.424, 6.084, 11.001], [9.544, 2.92, 12.089], [4.573, 4.646, 13.648], [5.21, 3.55, 12.598], [9.152, 6.89, 21.972], [9.812, 8.763, 17.908], [7.402, 9.643, 23.746], [5.655, 8.354, 23.366], [3.928, 9.475, 16.186], [2.156, 4.371, 21.782], [0.457, 5.652, 20.143], [3.906, 1.96, 23.805], [0.408, 8.412, 20.061], [2.09, 3.112, 17.959], [7.162, 10.123, 15.18], [9.158, 3.112, 23.37], [0.404, 0.527, 22.272], [5.66, 4.362, 21.786], [0.408, 1.961, 23.799], [6.113, 0.021, 17.869], [0.386, 0.467, 20.04], [7.705, 3.207, 19.369], [9.153, 8.355, 23.364], [9.201, 9.694, 19.642], [3.899, 9.645, 23.74], [7.403, 7.203, 23.793], [7.304, 2.445, 16.228], [7.577, 7.984, 16.663], [3.926, 10.339, 20.083], [7.548, 8.371, 19.658], [7.404, 5.772, 22.266], [7.058, 1.8, 18.104], [7.334, 0.374, 20.147], [3.129, 5.724, 15.654], [5.781, 9.572, 19.664], [10.044, 3.488, 17.121], [2.032, 9.724, 19.573], [3.901, 7.205, 23.792], [3.904, 4.4, 23.738], [2.048, 4.33, 19.589], [0.404, 1.783, 18.105], [0.4, 9.646, 23.737], [3.902, 5.774, 22.266], [7.226, 6.871, 18.339], [9.103, 6.015, 18.357], [7.408, 1.958, 23.807], [3.904, 0.527, 22.278], [0.406, 4.401, 23.734], [5.873, 9.161, 16.402], [5.658, 9.613, 21.788], [2.155, 6.893, 21.968], [5.658, 3.109, 23.373], [2.157, 1.641, 21.984], [8.962, 0.757, 18.174], [5.654, 6.887, 21.976], [9.701, 8.385, 14.872], [2.151, 9.617, 21.782], [9.156, 4.366, 21.783], [2.157, 3.112, 23.368], [5.657, 1.638, 21.991], [3.306, 7.553, 16.601], [0.244, 3.133, 19.727], [9.155, 1.641, 21.986], [7.406, 0.524, 22.279], [3.91, 5.074, 20.084], [1.098, 3.662, 14.484], [2.286, 8.212, 18.238], [2.153, 8.357, 23.362], [5.951, 5.335, 17.813], [5.71, 4.292, 19.583], [0.403, 5.776, 22.26], [7.408, 4.399, 23.741], [9.148, 9.616, 21.786], [9.206, 4.439, 19.669], [0.429, 7.088, 18.524], [0.404, 7.205, 23.788], [5.246, 7.297, 15.603], [1.94, 0.432, 17.955], [7.308, 5.613, 20.141], [6.769, 3.992, 12.232], [7.022, 1.206, 13.672], [0.349, 6.504, 16.402], [2.492, 5.404, 13.408], [7.522, 5.362, 15.073], [0.146, 0.859, 16.129], [8.768, 3.669, 15.408], [5.336, 8.078, 18.256], [5.429, 5.179, 15.573], [0.732, 6.492, 13.812], [9.113, 9.936, 16.307], [7.804, 7.411, 14.51], [5.318, 2.62, 18.688], [6.582, 0.151, 12.019], [2.11, 0.096, 15.764], [1.992, 5.722, 18.169], [1.411, 4.513, 16.457]]}, "structure_after_r2SCAN": {"cell_angstrom": [10.5, 10.5, 29.0], "elements": "O O Si O Si O O O O O Si Si O O O O O O O Si O O Si O O O O O Si O O O O Si O Si O Si O O Si O O O Si O O O Si O Si Si Si Si Si O O O O O O O O O Si Si Si Si O Si O Si O O O Hf O O O O O O O Hf Hf O O O O O Hf Hf O O O O O O Hf Hf O O Hf O Hf O O Hf Hf O Hf Hf O O Hf O Hf O O Hf O O O O O O Hf O Hf O O Hf O O O Hf O Hf Hf O O Hf Hf O O O O O Yb O Yb O O Lu O Lu O Lu Lu O O Yb O Yb", "tags": "11101100100001111100010011001010101110101001101101000000001100000111111121221212111222211121221111211111122112211222122221212222112211121122211211111111111111111111", "positions_angstrom": [[2.232, 3.62, 12.169], [10.104, 4.618, 9.29], [1.367, 0.765, 9.276], [2.556, 7.418, 8.663], [1.486, 2.7, 13.351], [8.698, 2.994, 13.377], [2.048, 0.667, 7.836], [3.734, 3.728, 5.902], [1.344, 9.674, 9.771], [0.396, 8.59, 7.618], [4.088, 7.032, 8.312], [5.14, 9.681, 6.783], [4.251, 5.845, 7.225], [2.373, 1.624, 14.062], [5.065, 2.317, 13.337], [1.866, 8.72, 15.08], [0.272, 7.072, 9.967], [10.206, 4.581, 11.731], [7.866, 5.01, 7.513], [4.957, 4.532, 6.586], [5.914, 10.472, 7.985], [10.382, 1.396, 9.095], [1.022, 4.642, 8.476], [4.654, 8.32, 7.522], [8.196, 0.068, 9.282], [6.653, 8.764, 10.145], [7.579, 8.41, 7.814], [7.849, 2.363, 8.252], [0.501, 7.918, 14.724], [9.134, 9.117, 5.741], [0.313, 2.055, 12.419], [1.551, 3.405, 7.564], [6.964, 4.426, 9.798], [1.189, 8.236, 8.966], [7.173, 8.502, 12.818], [9.912, 5.726, 10.497], [5.916, 6.291, 11.74], [7.139, 3.821, 8.332], [4.773, 8.644, 11.754], [9.204, 5.132, 5.37], [2.764, 3.329, 10.627], [6.347, 9.361, 5.708], [3.873, 10.435, 6.11], [2.173, 4.53, 9.666], [6.307, 9.242, 11.676], [7.524, 7.031, 5.627], [3.16, 6.617, 11.656], [2.265, 1.843, 10.15], [2.306, 0.413, 6.252], [4.343, 3.525, 10.969], [7.704, 5.474, 5.964], [7.001, 9.549, 8.808], [0.225, 5.644, 5.758], [2.143, 3.384, 6.022], [7.676, 8.526, 6.188], [5.615, 3.677, 7.803], [6.231, 4.824, 5.558], [2.024, 1.841, 5.519], [4.85, 6.771, 9.654], [8.731, 2.343, 10.822], [0.423, 7.21, 5.302], [0.58, 5.734, 7.351], [1.295, 9.807, 5.586], [1.266, 4.502, 5.193], [0.193, 8.676, 6.026], [4.597, 7.115, 11.231], [6.99, 5.244, 11.164], [8.784, 1.552, 9.363], [8.403, 6.089, 11.03], [9.598, 3.057, 12.022], [4.375, 4.8, 13.479], [5.004, 3.661, 12.497], [9.0, 7.326, 21.539], [9.665, 9.28, 17.495], [7.25, 10.079, 23.313], [5.503, 8.79, 22.933], [3.874, 9.86, 15.96], [2.004, 4.806, 21.35], [0.294, 6.116, 19.708], [3.754, 2.396, 23.372], [0.219, 8.875, 19.671], [1.926, 3.636, 17.619], [7.099, 10.669, 14.845], [9.006, 3.548, 22.938], [0.252, 0.962, 21.839], [5.508, 4.798, 21.353], [0.256, 2.396, 23.366], [6.068, 0.328, 17.446], [0.225, 0.914, 19.656], [7.537, 3.658, 19.016], [9.001, 8.791, 22.932], [9.03, 10.145, 19.234], [3.747, 10.08, 23.307], [7.251, 7.639, 23.36], [7.183, 2.82, 16.007], [7.468, 8.334, 16.197], [3.791, 10.737, 19.674], [7.404, 8.817, 19.211], [7.252, 6.207, 21.833], [6.878, 2.16, 17.846], [7.144, 0.809, 19.73], [2.975, 6.105, 15.341], [5.615, 9.946, 19.224], [9.818, 4.082, 17.052], [1.883, 10.177, 19.212], [3.749, 7.641, 23.359], [3.752, 4.836, 23.305], [1.918, 4.855, 19.22], [0.288, 2.243, 17.858], [0.248, 10.082, 23.304], [3.75, 6.21, 21.833], [7.059, 7.283, 17.949], [8.949, 6.532, 17.976], [7.256, 2.394, 23.374], [3.752, 0.962, 21.845], [0.254, 4.837, 23.301], [5.816, 9.546, 15.893], [5.506, 10.049, 21.355], [2.003, 7.329, 21.535], [5.506, 3.545, 22.94], [2.005, 2.077, 21.551], [8.843, 1.241, 17.846], [5.502, 7.323, 21.543], [9.799, 9.011, 14.563], [1.999, 10.052, 21.349], [9.004, 4.802, 21.35], [2.005, 3.548, 22.935], [5.505, 2.073, 21.558], [3.286, 7.896, 16.383], [0.16, 3.593, 19.451], [9.003, 2.077, 21.554], [7.254, 0.96, 21.846], [3.783, 5.546, 19.684], [1.009, 3.954, 14.307], [2.078, 8.765, 17.821], [2.001, 8.793, 22.929], [5.798, 5.717, 17.411], [5.579, 4.702, 19.188], [0.251, 6.212, 21.828], [7.256, 4.835, 23.308], [8.996, 10.052, 21.353], [9.101, 4.847, 19.157], [0.259, 7.594, 18.135], [0.252, 7.641, 23.355], [5.058, 7.661, 15.314], [1.866, 0.983, 17.71], [7.142, 6.067, 19.707], [6.621, 4.008, 12.216], [6.944, 1.596, 13.267], [0.142, 6.981, 16.029], [2.305, 5.654, 13.198], [7.447, 5.658, 14.806], [0.06, 1.409, 15.884], [8.63, 3.994, 15.256], [5.165, 8.416, 17.881], [5.341, 5.602, 15.233], [0.545, 6.891, 13.502], [9.004, 10.514, 15.929], [8.162, 7.58, 14.272], [5.146, 2.992, 18.392], [6.467, 0.317, 11.773], [2.029, 0.391, 15.642], [1.908, 6.293, 17.802], [1.247, 5.008, 16.168]]}, "run_times": ["melt and quench of 2 cells with the learned potential PET-MAD, 64 runs (164 atoms): 2,031 to 5,452 s each on 4 vCPUs (AMD EPYC, Intel Xeon).", "r²SCAN relaxation in VASP, 128 runs (164 atoms): 2,058 to 8,592 s each on 16 vCPUs (AMD EPYC, Intel Xeon).", "HSE06 single point in VASP, 4 runs (164 atoms): 1,301 to 2,022 s each on 16 vCPUs (AMD EPYC, Intel Xeon)."]}